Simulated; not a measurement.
{"formula": "BaBiBSe4", "space_group": "C2/m", "property": "phonon spectrum", "method": {"name": "harmonic phonons by finite displacements in r²SCAN+rVV10", "program": "Our DFT code for the forces and phonopy 4.13 for the interpolation, with our own scripts for the force constants and sums", "known_error": "In our tests of r²SCAN, 11 of 136 crystals with a measured structure had an imaginary mode, and in 7 crystals whose lowest mode was at 20i to 73i cm⁻¹, VASP's lay within 9 cm⁻¹ of it."}, "notes": ["The force constants are from frozen waves at 6 distinct wavevectors, on a superlattice that is at least 13 Å across.", "The LO–TO splitting is from Born charges and ε∞ found by perturbation theory in our DFT code with r²SCAN.", "The optical frequencies at Γ are without the shift of the longitudinal modes.", "The zone's boundary is listed only where a wave doubles the cell.", "The dispersion's lines are in the reciprocal axes of the conventional cell, and run from Γ up to the wave that doubles the primitive cell. A point with * is interpolated, which is least sure for the lowest branches, and can make a real mode imaginary. At ζ = 0 the longitudinal modes have their shift for that direction.", "A negative frequency is an imaginary one.", "Wavevectors q are in the reciprocal axes of the conventional cell.", "The vibrations are calculated without spin–orbit coupling, which can shift them with such heavy atoms.", "The remaining notes are on the crystal's structure and ground state.", "Without spin–orbit coupling, the gap in r²SCAN+rVV10 of a compound of Pb, Bi or Po can be far wider than the real one, as it is in PbTe and Bi₂Te₃.", "With spin–orbit coupling a gap in r²SCAN+rVV10 is usually too narrow, so it needn't be nearer the real one than the gap without."], "caution": "Some of these results are doubtful; see the notes after them.", "structure": {"cell": {"a": 15.423, "b": 6.567, "c": 7.9, "beta": 101.59}, "sites": [["Ba", "4i", 0.1836, 0, 0.1859], ["Bi", "4i", 0.456, 0, 0.2437], ["B", "4i", 0.1038, 0, 0.6499], ["Se", "4i", 0.032, 0, 0.8217], ["Se", "4i", 0.3419, 0, 0.9434], ["Se", "8j", 0.1399, 0.2546, 0.5622]], "relaxed_in": "r²SCAN+rVV10", "starting_structure": "a calculated one, made by putting other elements into a structure from the Materials Project or the Crystallography Open Database and relaxing it with the learned potential PET-OMat"}, "values": {"has_imaginary_modes": true, "most_imaginary_frequency_cm-1": -46, "most_imaginary_at": "q = (1, 0, 1/2)", "highest_frequency_cm-1": 804, "optical_frequencies_at_gamma_cm-1": [-42, -37, 22, 45, 47, 49, 52, 56, 66, 73, 80, 81, 84, 87, 90, 90, 96, 98, 107, 111, 113, 120, 123, 123, 124, 155, 156, 185, 190, 197, 199, 277, 282, 358, 368, 770, 771, 792, 799], "highest_longitudinal_frequency_at_gamma_cm-1": 804, "frequencies_at_zone_boundary_cm-1": {"q = (1, 0, 1/2)": [-46, -39, 14, 32, 34, 35, 45, 45, 50, 54, 55, 56, 75, 77, 78, 84, 86, 91, 95, 102, 107, 107, 108, 112, 119, 123, 128, 129, 153, 156, 188, 189, 199, 200, 277, 282, 359, 369, 769, 773, 795, 803], "q = (1, 0, 0)": [-43, -37, 20, 21, 29, 29, 42, 47, 53, 57, 59, 61, 68, 75, 75, 82, 86, 86, 93, 106, 106, 108, 112, 120, 120, 122, 128, 128, 150, 159, 186, 191, 199, 202, 277, 282, 359, 368, 767, 775, 796, 799], "q = (0, 0, 1/2)": [-41, -39, 16, 25, 34, 35, 48, 48, 48, 52, 54, 55, 78, 79, 80, 80, 85, 89, 91, 98, 105, 106, 112, 112, 122, 124, 125, 126, 151, 158, 191, 194, 200, 203, 277, 282, 359, 367, 769, 772, 795, 799], "q = (1/2, 1/2, 0)": [21, 30, 39, 47, 47, 48, 52, 52, 60, 60, 63, 65, 68, 78, 80, 82, 83, 90, 94, 97, 99, 105, 108, 120, 122, 126, 147, 153, 171, 176, 178, 182, 191, 194, 266, 273, 348, 357, 774, 784, 794, 798], "q = (1/2, 1/2, 1/2)": [32, 33, 39, 45, 45, 49, 50, 52, 55, 55, 65, 66, 70, 77, 81, 82, 87, 88, 95, 100, 101, 104, 107, 115, 120, 125, 148, 153, 173, 174, 178, 181, 191, 195, 267, 273, 348, 357, 775, 778, 794, 800]}, "dispersion_cm-1": {"(ζ, 0, 0)": {"ζ = 0": [-42, -37, 0, 0, 0, 22, 45, 47, 49, 52, 56, 66, 73, 80, 81, 85, 87, 90, 94, 96, 107, 107, 111, 113, 123, 123, 125, 137, 155, 156, 186, 190, 199, 201, 277, 282, 358, 368, 770, 771, 792, 801], "ζ = 1/2*": [-43, -37, 10, 18, 24, 25, 44, 44, 49, 57, 57, 63, 70, 77, 81, 82, 86, 90, 92, 100, 106, 112, 112, 114, 120, 123, 126, 134, 152, 158, 186, 191, 199, 202, 277, 282, 359, 368, 768, 773, 794, 800], "ζ = 1": [-43, -37, 20, 21, 29, 29, 42, 47, 53, 57, 59, 61, 68, 75, 75, 82, 86, 86, 93, 106, 106, 108, 112, 120, 120, 122, 128, 128, 150, 159, 186, 191, 199, 202, 277, 282, 359, 368, 767, 775, 796, 799]}, "(0, ζ, 0)": {"ζ = 0": [-42, 0, 0, 0, 22, 37, 45, 49, 52, 56, 66, 71, 73, 80, 81, 84, 89, 90, 90, 96, 98, 109, 111, 113, 120, 123, 125, 143, 156, 164, 185, 190, 197, 199, 277, 282, 358, 368, 770, 785, 792, 799], "ζ = 1/2*": [18, 35, 36, 41, 48, 49, 52, 53, 59, 60, 63, 67, 72, 78, 79, 80, 83, 88, 94, 98, 101, 103, 109, 120, 122, 126, 147, 153, 171, 177, 177, 182, 191, 194, 266, 273, 348, 357, 774, 785, 794, 798], "ζ = 1": [-43, -37, 20, 21, 29, 29, 42, 47, 53, 57, 59, 61, 68, 75, 75, 82, 86, 86, 93, 106, 106, 108, 112, 120, 120, 122, 128, 128, 150, 159, 186, 191, 199, 202, 277, 282, 359, 368, 767, 775, 796, 799]}, "(0, 0, ζ)": {"ζ = 0": [-42, -37, 0, 0, 0, 22, 45, 47, 49, 52, 56, 66, 73, 80, 82, 87, 89, 90, 96, 96, 104, 107, 111, 113, 123, 123, 124, 125, 155, 156, 190, 195, 199, 203, 277, 282, 358, 368, 770, 771, 792, 802], "ζ = 1/4*": [-42, -38, 11, 19, 24, 27, 42, 47, 49, 52, 55, 64, 74, 80, 81, 85, 86, 89, 93, 98, 105, 107, 112, 112, 122, 123, 125, 126, 153, 157, 191, 195, 199, 203, 277, 282, 358, 368, 770, 772, 793, 800], "ζ = 1/2": [-41, -39, 16, 25, 34, 35, 48, 48, 48, 52, 54, 55, 78, 79, 80, 80, 85, 89, 91, 98, 105, 106, 112, 112, 122, 124, 125, 126, 151, 158, 191, 194, 200, 203, 277, 282, 359, 367, 769, 772, 795, 799]}}, "density_of_states": {"bin_width_cm-1": 50, "percent_of_modes": [16, 30, 19, 14, 1, 5, 1, 4, 0, 0, 0, 0, 0, 0, 0, 9, 1], "percent_imaginary": 1.9}, "mean_frequency_cm-1": null, "zero_point_energy_meV_per_atom": null, "vibrational_entropy_J_per_K_mol_atoms": null, "isochoric_heat_capacity_J_per_K_mol_atoms": null}, "ground_state": {"method": "r²SCAN+rVV10", "program": "our DFT code", "energy_above_hull_meV_per_atom": 29, "magnetic_order": "none"}, "notes_on_the_results": {"notes": ["There are imaginary modes at 4 of the 6 wavevectors that were calculated. The lowest calculated mode is 46i cm⁻¹ at q = (1, 0, 1/2). It has 56% of its kinetic energy on Se and 35% on Bi, and moves the atoms mostly along b. Se moves furthest. So the crystal would distort at 0 K, unless zero-point motion prevents it. Heat can make such a structure stable, which harmonic phonons can't show.", "The sums over the modes don't count as values, since they need every mode to be real. With every imaginary mode, which is 1.9% of all, taken as a real one of the same size, the sums over the zone give a mean frequency of 182 cm⁻¹, a zero-point energy of 33.9 meV per atom, and at 298 K an entropy of 41.2 and a heat capacity of 22.5 J/(K·mol of atoms). The lowest gap in the spectrum runs from 205 to 266 cm⁻¹."]}, "run_times": {"this_property": ["Our DFT code, r²SCAN+rVV10 single point, 108 runs: from 7 s (14 atoms, 64 k-points) to 85 s (28 atoms, 32 k-points) on 16 vCPUs, summing to 49 min.", "Our DFT code, r²SCAN DFPT permittivity and Born charges with their ground state (14 atoms, 48 k-points, further k-points of its own for the field's response): 55 s on 16 vCPUs (AMD EPYC).", "phonopy, phonon spectrum and thermal properties from given force constants (14 atoms): 4 s on 4 vCPUs (AMD EPYC).", "phonopy, phonon density of states from given force constants (14 atoms): 2 s on 4 vCPUs (AMD EPYC).", "phonopy, phonon dispersion from given force constants (14 atoms): 1 s on 4 vCPUs (AMD EPYC).", "Together these used 13 vCPU-hours."]}}